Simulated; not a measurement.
{"formula": "CH4CsN3", "space_group": "Pnma", "property": "core-level binding energy in X-ray photoemission", "of": {"line": "C 1s"}, "method": {"name": "HSE06 without the valence electrons' spin–orbit coupling, with a core electron taken out of one atom in a supercell of 72 atoms, and the valence electrons relaxed (ΔSCF)", "program": "dft", "known_error": "In our tests without moments, this calculation in HSE06 missed 25 measured lines of B to Ti by 0.45 eV on average, mostly on the low side."}, "notes": ["The hole leaves the supercell charged. The DFT code adds 0.75 eV for its periodic images, with the electrons' permittivity of 2.9 to 3.3 that it gives in r²SCAN.", "Counted from the valence band's top, an energy tells as much of that top as of the atom's charge, and a spectrum that is counted from the Fermi level would lie higher.", "The energies are the calculation's own, with no measured line to set their scale. In the supercell, the DFT code's search for a lower state of the electrons was off. Satellites, vibrations and surfaces are left out.", "The remaining notes are on the crystal's structure and ground state.", "The gap in r²SCAN+rVV10 is typically 20 to 30% too narrow, by our tests."], "structure": {"cell": {"a": 7.042, "b": 7.17, "c": 7.748}, "sites": [["Cs", "4c", 0.0167, 0.25, 0.0787], ["C", "4c", 0.1225, 0.25, 0.6307], ["N", "4c", -0.0128, 0.25, 0.5026], ["N", "8d", 0.1805, 0.0813, 0.6834], ["H", "8d", 0.0598, 0.6277, 0.5501], ["H", "8d", 0.2162, 0.5997, 0.2742]], "relaxed_in": "r²SCAN+rVV10", "starting_structure": "a calculated one from the Materials Project"}, "values": {"binding_energy_from_the_valence_band_top_eV": 285.41, "counted_from": "the valence band's top"}, "ground_state": {"method": "r²SCAN+rVV10", "program": "dft", "energy_above_hull_meV_per_atom": 0, "magnetic_order": "none"}, "notes_on_the_results": {"notes": ["The same calculation in plain r²SCAN gives 286.27 eV. Part of that difference is the core's own, and alike in all of the element's crystals."]}, "run_times": {"this_property": ["HSE06 single point (36 atoms, 16 k-points): 52 s on 16 vCPUs (Intel Xeon).", "r²SCAN DFPT permittivity and Born charges with their ground state (36 atoms, 36 k-points, further k-points of its own for the field's response): 21 s on 16 vCPUs (AMD EPYC).", "pydefect, image-charge correction: 1 s on 4 vCPUs (AMD EPYC).", "HSE06 ΔSCF core-level binding energy from a ground state and a spin-polarised core-hole run (72 atoms, 2×2×2 k-mesh): 6.9 min on 32 vCPUs (Intel Xeon).", "r²SCAN+rVV10 single point (36 atoms, 16 k-points): 8 s on 4 vCPUs (AMD EPYC).", "r²SCAN single point (36 atoms, 16 k-points): 9 s on 4 vCPUs (AMD EPYC).", "r²SCAN ΔSCF core-level binding energy from a ground state and a spin-polarised core-hole run (72 atoms, 2×2×2 k-mesh): 34 s on 16 vCPUs (AMD EPYC).", "Together these used 4.2 vCPU-hours."]}}